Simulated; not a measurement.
{"formula": "C7H9N3O2", "space_group": "P-1", "property": "orbital make-up of the electronic states", "method": {"name": "r²SCAN+rVV10, with Löwdin's projections of the states", "program": "our DFT code", "known_error": "In our tests on 61 crystals, our DFT code and VASP agreed within 0.05 eV on a centre and 1 point on a share nine times in ten, but another choice of orbitals often changes a share by 10 to 60% of itself, and typically moves a centre by 0.1 eV, or by 0.3 for an early metal's d and 0.7 for a metal's p."}, "notes": ["Our DFT code projects the states on free atoms' orbitals, made orthogonal by Löwdin's method, and our own script averages over energy, so counts and shares are approximate.", "A shell's centre is the mean energy of the middle 80% of its filled states, over all its element's atoms, and its marks are the means around their 10% and 90% points. Its count includes its share of the bonds, so a formally empty shell has one too.", "Energies are from the valence-band top, and states are counted down to −12 eV. A shell may have gaps between its marks, so its centre is a mean and needn't be a level. Weight in a distant band can pull a mark far out, and the centre too.", "The shares of the highest filled and the lowest empty state are means over any states that are degenerate with them. Those within 0.3 eV can differ, since a flatter band nearby can outweigh that state.", "The rest of the states lies in shells that aren't named, such as most elements' outer s, or in no orbital, as between the atoms.", "The remaining notes are on the crystal's structure and ground state.", "In a crystal of molecules, the gap in r²SCAN+rVV10 was typically 35 to 45% narrower than by G₀W₀ in our tests."], "caution": "Some of these results are doubtful; see the notes after them.", "values": {"filled_shells": {"C 2p": {"electrons_per_atom": 2.7, "centre_eV": -5.14, "lower_mark_eV": -9.9, "upper_mark_eV": -1.2}, "H 1s": {"electrons_per_atom": 0.6, "centre_eV": -6.33, "lower_mark_eV": -10.6, "upper_mark_eV": -2.3}, "O 2p": {"electrons_per_atom": 4.9, "centre_eV": -3.47, "lower_mark_eV": -7.3, "upper_mark_eV": -0.9}, "N 2p": {"electrons_per_atom": 3.5, "centre_eV": -4.75, "lower_mark_eV": -10.5, "upper_mark_eV": -0.7}}, "shares_within_0.3_eV_of_the_valence_band_top_percent": {"C 2p": 48, "N 2p": 37, "O 2p": 14, "the rest": 1}, "shares_within_0.3_eV_of_the_conduction_band_bottom_percent": {"C 2p": 63, "N 2p": 29, "O 2p": 4, "the rest": 3}, "shares_of_the_highest_filled_state_percent": {"N 2p": 44, "C 2p": 36, "O 2p": 19, "the rest": 1}, "shares_of_the_lowest_empty_state_percent": {"C 2p": 66, "N 2p": 26, "O 2p": 4, "the rest": 4}}, "structure": {"cell": {"a": 6.366, "b": 7.765, "c": 8.453, "alpha": 73, "beta": 84.95, "gamma": 70.04}, "sites": [["C", "2i", -0.0002, 0.1485, 0.1781], ["C", "2i", 0.0367, 0.022, 0.7359], ["C", "2i", 0.1152, 0.8279, 0.3904], ["C", "2i", 0.1551, 0.7189, 0.9406], ["C", "2i", 0.3454, 0.7564, 0.9683], ["C", "2i", 0.3715, 0.9266, 0.8735], ["C", "2i", 0.3878, 0.2943, 0.4006], ["H", "2i", 0.0448, 0.4945, 0.7194], ["H", "2i", 0.0684, 0.7008, 0.4475], ["H", "2i", 0.1304, 0.5865, 0.0107], ["H", "2i", 0.146, 0.176, 0.206], ["H", "2i", 0.2237, 0.2984, 0.7254], ["H", "2i", 0.3552, 0.1623, 0.469], ["H", "2i", 0.3616, 0.585, 0.6147], ["H", "2i", 0.4705, 0.6564, 0.0602], ["H", "2i", 0.4806, 0.039, 0.1139], ["O", "2i", 0.2062, 0.4315, 0.7198], ["O", "2i", 0.2612, 0.4233, 0.294], ["N", "2i", 0.2211, 0.058, 0.762], ["N", "2i", 0.2936, 0.8457, 0.4329], ["N", "2i", 0.4183, 0.6981, 0.5551]], "relaxed_in": "r²SCAN+rVV10", "starting_structure": "a measured one from the Crystallography Open Database"}, "ground_state": {"method": "r²SCAN+rVV10", "program": "our DFT code", "energy_above_hull_meV_per_atom": 239, "magnetic_order": "none"}, "notes_on_the_results": {"notes": ["What a shell has below the lowest energy that is counted, as in the 2s bands of N, O and F, is left out, so its count can be short. That limit may run through a band here, so the marks and centres of H 1s and N 2p may depend on it.", "The remaining notes are on the crystal's structure and ground state.", "Its volume ends 5% smaller than in the measured structure from which it began. The calculation leaves out thermal and zero-point expansion."]}, "run_times": {"this_property": ["Our DFT code, r²SCAN+rVV10 single point with density of states (42 atoms, 60 k-points, 560-point k-mesh for the density of states): 88 s on 16 vCPUs (AMD EPYC)."]}}